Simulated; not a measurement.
{"formula": "Mg2HgZnSe4", "space_group": "I-42m", "property": "point defect", "of": {"defect": "Zn on Hg's site"}, "method": {"name": "r²SCAN+rVV10 supercell at one k-point, searched from several starting structures in PBEsol, corrected for its size, and set against HSE06's band edges", "program": "VASP 6.6.1, with our DFT code for the band edges and the permittivity, and pydefect 0.10.1 for the correction", "known_error": "This sort of defect wasn't checked systematically, but donors' levels deeper than 0.1 eV were 0.4 eV from measured ones on average, and anion vacancies' 0.6 eV; formation energies were 0.5 eV off for Schottky and Frenkel pairs, nearly all in halides, and a like calculation of neutral oxygen vacancies was 0.8 eV off."}, "notes": ["Charges from +2 to −2 were calculated, in a supercell of 48 atoms whose images lie 11.1 Å apart. There, at one mean-value k-point, away from Γ, VASP relaxed 17 defect structures with PBEsol, and then, with r²SCAN+rVV10, the best at each charge that the defect held. A relaxation stops, often at its first step in the second functional, once it is predicted to gain under 4 meV more in the first or 8 meV in the second, and that gain is counted. One that runs out of steps may have up to 50 meV left. The size correction (after Kumagai and Oba) uses a static permittivity of 9.8 to 10.1 by axis.", "An electron that might trap itself beside it wasn't sought. Only the nearest neighbours are listed, so longer bonds may be left out.", "The remaining notes are on the crystal's structure and ground state.", "The gap in r²SCAN+rVV10 is typically 20 to 30% too narrow, by our tests.", "With spin–orbit coupling a gap in r²SCAN+rVV10 is usually too narrow, so it needn't be nearer the real one than the gap without."], "structure": {"cell": {"a": 5.936, "c": 11.681}, "sites": [["Mg", "4d", 0, 0.5, 0.25], ["Hg", "2a", 0, 0, 0], ["Zn", "2b", 0, 0, 0.5], ["Se", "8i", 0.2338, 0.2338, 0.3747]], "relaxed_in": "r²SCAN+rVV10", "starting_structure": "a calculated one from the Alexandria database"}, "values": {"host_band_gap_eV": 2.13, "stable_charges": [0], "transition_levels": [], "formation_energy_with_fermi_level_at_valence_band_top_eV": {"+2": 1.07, "0": 0.07}, "formation_energy_with_fermi_level_in_mid_gap_eV": 0.07, "growth_for_these_energies": {"favours_the_defect": "most", "chemical_potentials_from_elements_at_0_K_eV": {"Zn": -1.15, "Hg": 0.0}, "in_equilibrium_with": ["the phases into which the crystal would decompose, in its place", "solid HgSe from the Materials Project", "solid ZnSe from the Materials Project"]}}, "ground_state": {"method": "r²SCAN+rVV10", "program": "our DFT code", "energy_above_hull_meV_per_atom": 29, "magnetic_order": "none"}, "notes_on_the_results": {"notes": ["Aligned by the mean electrostatic potential, HSE06's valence-band top lies 0.31 eV below r²SCAN+rVV10's, and its conduction-band bottom 0.21 eV above r²SCAN+rVV10's, whose gap is 1.61 eV with the supercell's settings. These values leave out spin–orbit coupling, which narrows the ground state's gap by 0.11 eV. Unless it is said below, a deep level stays put while those edges move, so its depth changes by that edge's shift.", "The defect is neutral at every Fermi level, with no level in the gap. No positive state was found to be stable in the gap (though the crossing (+2/0) lies only 0.50 eV inside the valence band).", "At a charge of 0, it has 4 Se at 2.50 Å, where Hg had 4 Se at 2.67 Å.", "These energies put the crystal 29 meV per atom above its competing phases of other formulas, which is within the functional's error, so it is taken as level with them, which narrows the chemical potentials' range or fixes them."]}, "run_times": {"this_property": ["Our DFT code, r²SCAN single point, 2 runs (8 atoms): 8 s (75 k-points) and 9 s (200 k-points) on 4 vCPUs (Intel Xeon 6975P-C).", "Our DFT code, r²SCAN single point with band energies, 3 runs (8 atoms): from 9 s (75 k-points, bands at 3 k-points) to 15 s (75 k-points, bands at 49 k-points) on 4 vCPUs, summing to 33 s.", "Our DFT code, HSE06 single point (8 atoms, 75 k-points): 30 s on 16 vCPUs (AMD EPYC).", "Our DFT code, r²SCAN DFPT Γ-point phonons, permittivity and Born charges with their ground state (8 atoms, 75 k-points, 7×7×7 k-mesh for the density and further k-points of its own for the field's response): 88 s on 4 vCPUs (AMD EPYC 9R45).", "pydefect, finite-size charge corrections, 16 runs: 2 to 4 s each on 4 vCPUs (AMD EPYC), summing to 40 s.", "Its runs, timed or not, include those on the perfect crystal, and any on an element, but not those behind its hull of competing phases."]}}